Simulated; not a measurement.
{"formula": "CoNi2Ga6", "space_group": "P-3m1", "property": "electric field gradients and quadrupole couplings", "method": {"name": "r²SCAN", "program": "dft", "known_error": "In our tests on 74 crystals, none a known magnet or with a U, 83 quadrupole couplings lay typically 10% from the measured ones, but small ones can be far off, and in four salts with nearly degenerate d orbitals Fe's Mössbauer splittings were mostly 1.6 to 3 times too large."}, "notes": ["The gradients are those of the magnetic state, whose order, uneven filling of the orbitals or slight distortion can give a site a gradient or an asymmetry that the structure's symmetry forbids. An NQR line leaves out the hyperfine field of that order, which would split it.", "The remaining notes are on the crystal's structure and ground state.", "r²SCAN puts the magnetic metals Cr, Fe and Co too low in energy beside many of their compounds, so one that has been made can seem unstable, most of all where that element is among its competing phases."], "caution": "Some of these results are doubtful; see the notes after them.", "values": {"sites": null}, "structure": {"cell": {"a": 3.97, "c": 9.754}, "sites": [["Co", "1a", 0, 0, 0], ["Ni", "2d", "1/3", "2/3", 0.3337], ["Ga", "2c", 0, 0, 0.2474], ["Ga", "2d", "1/3", "2/3", 0.0819], ["Ga", "2d", "1/3", "2/3", 0.5834]], "relaxed_in": "r²SCAN", "starting_structure": "a calculated one from the Alexandria database"}, "ground_state": {"method": "r²SCAN", "program": "dft", "energy_above_hull_meV_per_atom": 86, "magnetic_order": "antiferromagnetic", "kind_of_order_is_decided_in_this_method": false}, "notes_on_the_results": {"notes": ["The gradients are for atoms at rest. Vzz is the tensor's principal value of largest size, in 10²¹ V/m², and η its asymmetry. C_Q is the size of eQVzz/h, for ⁶⁹Ga, which has spin 3/2 and Q = +171 mb (Stone, IAEA, INDC(NDS)-0833, 2021). A site's number counts its element's sites in the structure's order. None is given as a value, since a gradient at Ga didn't settle.", "At Ga1, Vzz = −1.79 along c (towards a neighbouring Co) and η = 0.03, so ⁶⁹Ga has C_Q = 7.38 MHz and its NQR line at 3.69 MHz. A coarser mesh of k-points changes it by 5%.", "At Ga2, Vzz = +1.51 along c (towards a neighbouring Ni) and η = 0.05, so ⁶⁹Ga has C_Q = 6.25 MHz and its NQR line at 3.13 MHz.", "The gradient at Ga3 didn't settle, since its Vzz of about +0.11 changes by 0.08 on a coarser mesh of k-points.", "By Löwdin's projections, Ga1's p orbital along the axis of Vzz holds 0.72 electrons, and the two across it 0.70 each on average; Ga2's p orbital along the axis of Vzz holds 0.69 electrons, and the two across it 0.70 each on average. These counts move charge from anions to cations, so they compare only between sites with like neighbours, and to about 0.03 electron. In our tests an imbalance of under 0.2 electron followed the gradient poorly.", "Vzz at other sites: Co −1.18, Ni +0.31. Vzz at Ni is unsure, since it changes much with the k-points.", "At another element's site that isn't called unsure, a coarser mesh of k-points may change the gradient by up to a quarter, or by 0.04 × 10²¹ V/m² where it is small.", "The remaining notes are on the crystal's structure and ground state.", "The magnetic order is undecided, since the lowest states are too close to rank with confidence. Only some starts reach its moments, and DFT often gives such a metal moments that the real one lacks, so this one's may not be real."]}, "run_times": {"this_property": ["r²SCAN single point with electric field gradients, 2 runs (18 atoms, spin-polarised): 62 s (405 k-points) and 2.1 min (800 k-points) on 16 vCPUs (AMD EPYC).", "r²SCAN single point (18 atoms, 576 k-points, spin-polarised): 2.0 min on 16 vCPUs (AMD EPYC).", "Together these used 82 vCPU-minutes."]}}